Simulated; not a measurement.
{"formula": "Ba2CuMoO6", "space_group": "C2", "property": "relaxed structure and formation energy", "method": {"name": "r²SCAN+U (U = 3 eV on Cu and 2.7 eV on Mo)", "program": "dft", "known_error": "On oxides, oxysalts and halides of mono- and divalent Cu in our tests, each left out of the fit of its elements' energies, it missed measured formation enthalpies by 0.02 eV per atom on average. Its competing phases and elements may have used any of our builds. Put on one zero, their energies agreed within 0.13 meV per atom in nine of ten, but about one magnetic run in fifty ended in another state."}, "notes": ["A learned potential took the relaxation's first steps, and DFT finished it. No distortion of lower symmetry was looked for, except any that an order of spins or orbitals brings, so the crystal may be unstable against one.", "The hull is built from a list of measured and predicted phases of these elements, in the same method. Most of those were relaxed by a learned potential and then loosely by DFT, which in a few left the potential's cell as it was.", "The energies of the metals with a U, and of O₂, F₂ and Cl₂, each have a shift that is fitted to measured formation enthalpies.", "A label such as Ba1 counts that element's sites, in the structure's order.", "The formation energy is relative to bcc Ba, Cu's fitted energy, Mo's fitted energy and O₂'s fitted energy.", "Our list of phases has no other structure of this formula, so none was compared.", "Its gap is called direct or indirect in the zone of the magnetic cell, which is twice as large as the crystal's primitive cell and folds its bands.", "In our tests on ten oxides and oxychlorides of divalent Cu, the gap in r²SCAN with a U missed measured ones by 0.4 eV on average, and was from 1.0 too narrow to 0.4 too wide.", "r²SCAN+U can choose the wrong magnetic order, or give one to a crystal that really has none.", "With a U, an order of the d orbitals can distort a crystal far more than it really does."], "caution": "Some of these results are doubtful; see the notes after them.", "structure": {"cell": {"a": 9.962, "b": 5.846, "c": 10.102, "beta": 109.28}, "sites": [["Ba", "4c", 0.1249, 0, 0.3788], ["Ba", "4c", 0.2129, 0.4694, 0.1466], ["Cu", "4c", 0.0984, 0.4635, 0.7822], ["Mo", "2a", 0, 0.9521, 0], ["Mo", "2b", 0, 0.5155, 0.5], ["O", "4c", 0.0418, 0.171, 0.8843], ["O", "4c", 0.0537, 0.7071, 0.8941], ["O", "4c", 0.098, 0.4961, 0.364], ["O", "4c", 0.1195, 0.2765, 0.6209], ["O", "4c", 0.1285, 0.7385, 0.5991], ["O", "4c", 0.1946, 0.9541, 0.1238]], "relaxed_in": "r²SCAN+U (U = 3 eV on Cu and 2.7 eV on Mo)", "before_relaxation": {"source": "a calculated one from the Alexandria database", "space_group": "R-3m", "cell": {"a": 5.863, "c": 28.779}, "sites": [["Ba", "6c", 0, 0, 0.1269], ["Ba", "6c", 0, 0, 0.2836], ["Cu", "6c", 0, 0, 0.4055], ["Mo", "3a", 0, 0, 0], ["Mo", "3b", 0, 0, 0.5], ["O", "18h", 0.1556, 0.8444, 0.4599], ["O", "18h", 0.1574, 0.8426, 0.039]]}}, "values": {"formation_energy_eV_per_atom": -2.345, "energy_above_hull_meV_per_atom": 35, "band_gap_eV": 1.9, "gap_is_direct": false, "least_direct_gap_eV": 1.94, "density_g_per_cm3": 6.34, "volume_Å3_per_atom": 13.88, "magnetic_order": "antiferromagnetic", "kind_of_order_is_decided_in_this_method": true, "net_moment_μB_per_formula_unit": 0.0, "dimensions_of_bonding": 3, "is_polar": true, "nearest_neighbours_Å": {"Mo–O": 1.87, "Cu–O": 1.96, "Ba–O": 2.69}, "neighbours": {"Ba1 and Ba2": "12 O at 2.69 to 3.23 Å", "Cu": "6 O (5 at 1.96 to 2.17 and 1 at 2.54 Å) [CuO₆ octahedron, uneven bonds, angles 72 to 99°]", "Mo1 and Mo2": "6 O at 1.87 to 1.98 Å [MoO₆ octahedron, angles 82 to 94°]", "O1, O2, O3, O4 and O6": "1 Mo at 1.87 to 1.98 Å, 1 Cu at 1.96 to 2.17 Å (Mo–O–Cu 85 to 177°) and 4 Ba at 2.80 to 3.23 Å", "O5": "1 Mo at 1.87 Å, 1 Cu at 2.54 Å and 4 Ba at 2.69 to 3.02 Å"}, "shortest_distances_of_other_pairs_Å": {"Cu–Mo": 2.71, "Ba–Cu": 3.39, "Ba–Mo": 3.47, "Ba–Ba": 3.89}, "lowest_mixture_of_other_formulas": [{"formula": "Ba2MoO5", "space_group": "Pna2_1", "share_of_atoms": 0.8, "formation_energy_eV_per_atom": -2.771, "structure_is_by_analogy": true}, {"formula": "CuO", "space_group": "C2/c", "share_of_atoms": 0.2, "formation_energy_eV_per_atom": -0.813, "structure_is_from": "the Materials Project"}], "energy_above_that_mixture_meV_per_atom": 35}, "notes_on_the_results": {"notes": ["The crystal's relaxation began in space group R-3m with 20 atoms in the primitive cell, and didn't keep that symmetry.", "Through its 12 O, Ba1 shares faces with 7 Ba, 3 Cu and 4 Mo, and corners with 9 Ba and 3 Cu. Through its 12 O, Ba2 shares faces with 7 Ba, 4 Cu and 3 Mo, and corners with 9 Ba and 3 Mo. Through its 6 O, Cu shares faces with 7 Ba and 1 Mo, and corners with 3 Ba and 3 Mo. Through its 6 O, Mo1 shares faces with 8 Ba, and corners with 6 Cu. Through its 6 O, Mo2 shares faces with 6 Ba and 2 Cu, and corners with 6 Ba.", "Occupations of the d shells' natural orbitals, out of 1 for each spin, with U = 3 eV on Cu and 2.7 eV on Mo: Cu, majority 1.00 × 2, 0.99 × 3 and minority 1.00, 0.99 × 2, 0.98, 0.37; Mo1, 0.41 × 2, 0.39, 0.38 × 2 in both spins; Mo2, majority 0.43, 0.42, 0.39 × 2, 0.37 and minority 0.42 × 2, 0.39 × 2, 0.36.", "The electrons with a U may settle in several states, and this is the lowest that a search found in this cell. The orbitals with a U have less symmetry than the starting structure, and the atoms were free to follow."]}, "run_times": {"relaxation_and_ground_state": ["The learned potential PET-MAD, first guess at the structure, which DFT may not use (20 atoms): 16 s on 4 vCPUs (AMD EPYC).", "r²SCAN+U single point (20 atoms, 32 k-points, spin-polarised): 25 s on 4 vCPUs (AMD EPYC).", "r²SCAN+U search for the lowest filling of the orbitals, 3 runs (spin-polarised, light settings): from 50 s (20 atoms, 15 k-points) to 4.4 min (20 atoms, 16 k-points) on 4 vCPUs (AMD EPYC), summing to 6.3 min.", "r²SCAN+U single point, 9 runs (20 atoms, 32 k-points): from 13 s (light settings) to 48 s (spin-polarised) on 4 vCPUs (AMD EPYC), summing to 4.7 min.", "r²SCAN+U single point, 14 runs (spin-polarised): from 14 s (20 atoms, 32 k-points, light settings) to 87 s (40 atoms, 98 k-points) on 16 vCPUs (AMD EPYC), summing to 7.1 min.", "r²SCAN+U relaxation, 2 runs (20 atoms, spin-polarised): 30 s (32 k-points, 9 steps) and 48 s (64 k-points, 11 steps) on 16 vCPUs (AMD EPYC).", "r²SCAN+U single point with band energies, 2 runs (40 atoms, 98 k-points, spin-polarised): 77 s (bands at 13 k-points) and 2.0 min (bands at 47 k-points) on 16 vCPUs (AMD EPYC).", "Together these used 3.9 vCPU-hours."]}}